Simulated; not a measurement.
{"formula": "SrTiN2", "space_group": "P4/nmm", "property": "shifts of the vibrations at Γ with pressure", "method": {"name": "harmonic modes at Γ, from force constants by perturbation theory in r²SCAN, in cells with 2% less and more volume, with the shape and atoms relaxed", "program": "The DFT code, with our own scripts for the modes and their slopes", "known_error": "In our tests on 14 insulators without moments, half of 62 measured slopes, all under 10 cm⁻¹ per GPa, were met within 0.4, and nine in ten within 1.1."}, "notes": ["A Grüneisen parameter is −d ln ν/d ln V, and a slope is that times the frequency over the bulk modulus, both at zero pressure and 0 K.", "In our tests, two codes' Grüneisen parameters differed by up to 0.15 for lines above 170 cm⁻¹, and mostly by up to 0.4 for those from 90 to 150, and none under 90 was compared. For a line near 90 cm⁻¹ that pressure softens fast, they were −5.9 and −4.4.", "Polar modes are taken at their transverse frequencies.", "The remaining notes are on the crystal's structure and ground state.", "The gap in r²SCAN is typically 20 to 30% too narrow, by our tests."], "structure": {"origin_choice": 2, "cell": {"a": 3.879, "c": 7.706}, "sites": [["Sr", "2c", 0.25, 0.25, 0.3382], ["Ti", "2c", 0.25, 0.25, 0.9133], ["N", "2a", 0.75, 0.25, 0], ["N", "2c", 0.25, 0.25, 0.6765]], "relaxed_in": "r²SCAN", "starting_structure": "a calculated one from the Materials Project"}, "values": {"highest_mode_slope_cm-1_per_GPa": 5.1, "highest_mode_gruneisen_parameter": 0.8, "least_gruneisen_parameter_of_modes_from_50_cm-1": 0.62, "modes": [{"frequency_cm-1": 113, "symmetry": "Eg", "allowed_in": "Raman", "gruneisen_parameter": 1.3, "slope_cm-1_per_GPa": 1.2, "kinetic_energy_and_motion": "Sr 96%"}, {"frequency_cm-1": 134, "symmetry": "Eu", "allowed_in": "infrared", "gruneisen_parameter": 2.2, "slope_cm-1_per_GPa": 2.2, "kinetic_energy_and_motion": "Sr 46%, Ti 34%, N 20%"}, {"frequency_cm-1": 155, "symmetry": "A2u", "allowed_in": "infrared", "gruneisen_parameter": 3.6, "slope_cm-1_per_GPa": 4.3, "kinetic_energy_and_motion": "Sr 45%, N 30%, Ti 25%"}, {"frequency_cm-1": 164, "symmetry": "A1g", "allowed_in": "Raman", "gruneisen_parameter": 2.3, "slope_cm-1_per_GPa": 2.9, "kinetic_energy_and_motion": "Sr 100%"}, {"frequency_cm-1": 245, "symmetry": "Eg", "allowed_in": "Raman", "gruneisen_parameter": 1.68, "slope_cm-1_per_GPa": 3.2, "kinetic_energy_and_motion": "N 58%, Ti 38%"}, {"frequency_cm-1": 294, "symmetry": "Eu", "allowed_in": "infrared", "gruneisen_parameter": 0.73, "slope_cm-1_per_GPa": 1.7, "kinetic_energy_and_motion": "N 96%"}, {"frequency_cm-1": 313, "symmetry": "B1g", "allowed_in": "Raman", "gruneisen_parameter": 0.87, "slope_cm-1_per_GPa": 2.1, "kinetic_energy_and_motion": "N 100%"}, {"frequency_cm-1": 320, "symmetry": "A1g", "allowed_in": "Raman", "gruneisen_parameter": 0.81, "slope_cm-1_per_GPa": 2.0, "kinetic_energy_and_motion": "Ti 79%, N 21%"}, {"frequency_cm-1": 363, "symmetry": "Eg", "allowed_in": "Raman", "gruneisen_parameter": 0.67, "slope_cm-1_per_GPa": 1.9, "kinetic_energy_and_motion": "Ti 59%, N 41%"}, {"frequency_cm-1": 424, "symmetry": "Eu", "allowed_in": "infrared", "gruneisen_parameter": 2.36, "slope_cm-1_per_GPa": 7.7, "kinetic_energy_and_motion": "N 67%, Ti 33%; stretches Ti–N"}, {"frequency_cm-1": 548, "symmetry": "A2u", "allowed_in": "infrared", "gruneisen_parameter": 0.62, "slope_cm-1_per_GPa": 2.6, "kinetic_energy_and_motion": "N 75%, Ti 24%"}, {"frequency_cm-1": 647, "symmetry": "Eg", "allowed_in": "Raman", "gruneisen_parameter": 1.27, "slope_cm-1_per_GPa": 6.3, "kinetic_energy_and_motion": "N 99%; stretches Ti–N"}, {"frequency_cm-1": 698, "symmetry": "A2u", "allowed_in": "infrared", "gruneisen_parameter": 1.01, "slope_cm-1_per_GPa": 5.5, "kinetic_energy_and_motion": "N 78%, Ti 22%; stretches Ti–N"}, {"frequency_cm-1": 824, "symmetry": "A1g", "allowed_in": "Raman", "gruneisen_parameter": 0.8, "slope_cm-1_per_GPa": 5.1, "kinetic_energy_and_motion": "N 79%, Ti 21%; stretches Ti–N"}], "bulk_modulus_GPa": 129, "percent_change_of_axes_for_1_percent_of_volume": {"a": 0.26, "c": 0.47}}, "ground_state": {"method": "r²SCAN", "program": "dft", "energy_above_hull_meV_per_atom": 0, "magnetic_order": "none"}, "notes_on_the_results": {"notes": ["A separate calculation of its harmonic spectrum, by frozen waves, found no imaginary mode at its own wavevectors."]}, "run_times": {"this_property": ["r²SCAN relaxation in a fixed cell, 5 runs (8 atoms, 384 k-points): from 10 s (1 step) to 19 s (5 steps) on 4 vCPUs (AMD EPYC), summing to 79 s.", "r²SCAN DFPT Γ-point phonons with their ground state, 3 runs (8 atoms, 192 k-points): 14 to 20 s each on 16 vCPUs (AMD EPYC), summing to 50 s.", "Together these used 19 vCPU-minutes."]}}